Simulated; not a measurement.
{"formula": "Nb2Se3S", "space_group": "P-3m1", "property": "magnetic ground state among collinear orders", "method": {"name": "r²SCAN+rVV10", "program": "dft", "known_error": "On metals with no moment on V to Ni or in an f shell in our tests, it told rightly whether a magnet has a net moment or is an antiferromagnet in 4 of 7, gave moments to 7 of 18 that have no magnetic order, and made weak magnets' moments several times too large. Its competing phases and elements may have used any of our builds. Put on one zero, their energies agreed within 0.13 meV per atom in nine of ten, but about one magnetic run in fifty ended in another state."}, "notes": ["This is the lowest state found from eight collinear starts."], "structure": {"cell": {"a": 6.913, "c": 6.22}, "sites": [["Nb", "1a", 0, 0, 0], ["Nb", "3e", 0.5, 0, 0], ["Se", "6i", 0.1669, 0.8331, 0.2682], ["S", "2d", "1/3", "2/3", 0.7639]], "relaxed_in": "r²SCAN+rVV10", "starting_structure": "a calculated one from the Alexandria database"}, "values": {"magnetic_order": "none", "kind_of_order_is_decided_in_this_method": true, "net_moment_μB_per_formula_unit": 0.0}, "ground_state": {"method": "r²SCAN+rVV10", "program": "dft", "energy_above_hull_meV_per_atom": 50}, "notes_on_the_results": {"notes": ["Another structure of this formula, one from OQMD in space group P3m1, lies 43 meV per atom below the crystal."]}}